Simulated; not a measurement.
{"formula": "YAu3In", "space_group": "Pmmn", "property": "relaxed structure and formation energy", "method": {"name": "r²SCAN", "program": "our DFT code", "known_error": "On alloys and other crystals with few anions or none in our tests, it missed measured formation enthalpies by 0.05 eV per atom and volumes by 1.5% on average. Its competing phases and elements may have used any of our builds. Put on one zero, their energies agreed within 0.13 meV per atom in nine of ten, but about one magnetic run in fifty ended in another state."}, "notes": ["A learned potential took the relaxation's first steps, and DFT finished it. No distortion of lower symmetry was looked for, except any that an order of spins or orbitals brings, so the crystal may be unstable against one.", "The values with spin–orbit coupling rest on a further run, with no atom moved. All the others leave it out. In our tests on six compounds, our DFT code and VASP differed by 0.01 eV per atom on average in the coupling's effect on the formation energy.", "The hull is built from a list of measured and predicted phases of these elements, in the same method. Most of those were relaxed by a learned potential and then loosely by DFT, which in a few left the potential's cell as it was.", "In our tests the cohesive energies of 22 transition metals missed by 0.4 eV per atom on average, and a compound carries its elements' errors in proportion.", "The states at the Fermi level are averaged over about 0.1 eV.", "A label such as Au1 counts that element's sites, in the structure's order.", "The formation energy is relative to hcp Y (ferromagnetic in r²SCAN, unlike the real metal; the moments lower that metal by about 40 meV per Y atom), fcc Au and tetragonal In.", "Our list of phases has no other structure of this formula, so none was compared."], "structure": {"origin_choice": 2, "cell": {"a": 4.776, "b": 6.461, "c": 6.826}, "sites": [["Y", "2a", 0.25, 0.25, 0.1928], ["Au", "2b", 0.25, 0.75, 0.0582], ["Au", "4e", 0.25, 0.0387, 0.746], ["In", "2b", 0.25, 0.75, 0.4492]], "relaxed_in": "r²SCAN", "before_relaxation": {"source": "a calculated one from the Alexandria database", "space_group": "Pmmn", "origin_choice": 2, "cell": {"a": 4.802, "b": 6.451, "c": 7.003}, "sites": [["Y", "2a", 0.25, 0.25, 0.1859], ["Au", "2b", 0.25, 0.75, 0.0642], ["Au", "4e", 0.25, 0.0357, 0.7498], ["In", "2b", 0.25, 0.75, 0.4512]]}}, "values": {"formation_energy_eV_per_atom": -0.609, "energy_above_hull_meV_per_atom": 73, "cohesive_energy_eV_per_atom": 3.97, "band_gap_eV": 0.0, "states_at_fermi_level_per_eV_per_atom": 0.36, "unenhanced_sommerfeld_coefficient_mJ_per_K2_per_mol_of_atoms": 0.85, "density_g_per_cm3": 12.53, "volume_Å3_per_atom": 21.06, "magnetic_order": "none", "formation_energy_with_spin_orbit_eV_per_atom": -0.623, "band_gap_with_spin_orbit_eV": 0.0, "states_at_fermi_level_with_spin_orbit_per_eV_per_atom": 0.36, "dimensions_of_bonding": 3, "is_polar": false, "nearest_neighbours_Å": {"Au–In": 2.67, "Au–Au": 2.73, "Y–Au": 2.94}, "neighbours": {"Y": "10 Au at 2.94 to 3.36 Å and 4 In (2 at 3.42 and 2 at 3.67 Å)", "Au1": "1 In at 2.67 Å, 6 Au (2 at 2.83 and 4 at 3.06 Å) and 4 Y (2 at 2.94 and 2 at 3.36 Å)", "Au2": "4 Au (1 at 2.73, 1 at 2.83 and 2 at 3.06 Å), 3 In (1 at 2.75 and 2 at 3.06 Å) and 3 Y (2 at 3.06 and 1 at 3.34 Å)", "In": "7 Au (1 at 2.67, 2 at 2.75 and 4 at 3.06 Å) and 4 Y (2 at 3.42 and 2 at 3.67 Å)"}, "lowest_mixture_of_other_formulas": [{"formula": "Y4Au10In3", "space_group": "Cmce", "share_of_atoms": 0.486, "formation_energy_eV_per_atom": -0.759, "structure_is_by_analogy": true}, {"formula": "YAu3", "space_group": "Pmmn", "share_of_atoms": 0.343, "formation_energy_eV_per_atom": -0.759, "structure_is_from": "the Materials Project"}, {"formula": "AuIn2", "space_group": "Fm-3m", "share_of_atoms": 0.171, "formation_energy_eV_per_atom": -0.312, "structure_is_from": "the Materials Project"}], "energy_above_that_mixture_meV_per_atom": 73}, "notes_on_the_results": {"notes": ["No lower state came from starting with parallel spins."]}, "run_times": {"relaxation_and_ground_state": ["The learned potential PET-MAD, first guess at the structure, which DFT may not use (10 atoms): 10 s on 4 vCPUs (Intel Xeon).", "Our DFT code, r²SCAN single point, 5 runs (10 atoms): from 10 s (48 k-points, spin-polarised) to 39 s (160 k-points, spin-polarised, light settings) on 4 vCPUs, summing to 2.0 min.", "Our DFT code, r²SCAN relaxation (10 atoms, 200 k-points, 5 steps): 10 s on 16 vCPUs (AMD EPYC).", "Our DFT code, r²SCAN single point with band energies (10 atoms, 210 k-points, bands at 206 k-points): 8 s on 16 vCPUs (AMD EPYC).", "Our DFT code, r²SCAN single point with density of states (10 atoms, 108 k-points, 864-point k-mesh for the density of states): 11 s on 16 vCPUs (AMD EPYC).", "Our DFT code, r²SCAN+SOC single point with density of states (10 atoms, 108 k-points, 864-point k-mesh for the density of states): 62 s on 16 vCPUs (Intel Xeon).", "Together these used 33 vCPU-minutes."]}}